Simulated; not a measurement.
{"film": "amorphous In–Zn oxide (In:Zn = 5:1)", "defect": "an added O₂ molecule", "series": "O₂ molecules in amorphous In–Zn oxide (In:Zn = 5:1), from site to site", "method": "Plane-wave PAW DFT in our DFT code, at the one k-point (¼, ¼, ¼) and at the film's own fixed lattice. r²SCAN found the structures, with the middle of a smooth cutoff at 330 eV in the searches and then at 540 eV. HSE06, DD-PBE0 and HISS are single points at those structures, at 510 eV. DD-PBE0 has 1/ε∞ = 0.244 of exact exchange, by the film's calculated ε∞, and HISS is a double range-separated hybrid. An even number of electrons was relaxed without spin, and then tested for a lower magnetic state in r²SCAN, but not in the hybrids. \"HSE06, relaxed\" is no single point, but has each structure converged again in HSE06. At each charge DFT relaxed starting structures about the site. Where a first round of those gave a form of the wanted sort, with an even number of electrons, a learned potential proposed more. The lowest form of that sort was taken, which needn't be the lowest in the cell. Where hops were searched, it then settled, step by step, into any lower minimum that it reaches with its charge kept, either over less than 0.2 eV or, if that minimum is no hop away, by a way no higher than its lowest hop. The film wasn't annealed about it. The two added O stay bonded: as a molecule at 0, a superoxide at −1 and a peroxide at −2. Unlike other even forms, the molecule was relaxed with spin, as a triplet, and has to keep at least 1.4 of its spin of 2 on its own atoms. Two separate added O may lie lower, and so may the charge −4, as two oxide ions. The first starts lay within about 3.5 Å of the chosen O, and were followed wherever they relaxed to. No dispersion correction was added, which would lower a molecule's energy in the film. Its turning and rattling are treated as harmonic vibrations, which is crude in a wide void. A formation energy has the Fermi level at the same method's conduction edge, counts O from ½O₂ at rest, and has Kumagai and Oba's correction for a charge's images. A level (q/q′) is the Fermi level at which those charges' lowest forms tie. Unless they say otherwise, levels are counted from the same method's conduction edge in the perfect cell, with its atoms at rest, so a positive one is in the band. The valence edge is that cell's highest filled level, and a level under it means that the holes would rather be in the band. Two charges' forms may lie at different places, and what is calculated from both then includes the energy of that move. The edges are from a 2×2×2 mesh through Γ. Electrons that spread over more than a quarter of the atoms are the band's, and give no value. Atoms' charges and spins, lengths and harmonic wavenumbers are r²SCAN's, the last with all but the defect's own atoms held. A free energy adds the ideal gases, those atoms' modes and an O₂'s spin states, less the chosen O's three modes for each O of the film that those atoms include or replace, and no other change in the film's vibrations or edges. To see whether the glass itself had relaxed, each of r²SCAN's forms was undone and relaxed, which can miss a gain. A form one hop away wasn't, and may include one. It's the end of a hop that was recorded, and others may end lower. In, Ga and Zn count as bonded to O, F or N within 2.65, 2.35 and 2.5 Å, and to Cl within 0.35 more. Two anions are bonded within 2.1 Å, or 2.3 with Cl. A metal's count of O leaves out an added O₂. Its bond to O is broken or made if it passes that length by 0.15 Å on both sides. Coordinates are in Å from the middle of the defect's anions, or from the O that has most of a lone hole, as are a form's distances to the chosen site and to other forms. The film's change leaves out any atom that is added or taken out, with its bonds.", "film's_making": "The film is modelled by 7 cubic, periodic and stoichiometric cells of 174 atoms, with no surface and no hydrogen of their own. A learned potential cooled each from a melt, at 30 K/ps from 1,900 to 700 K, at no pressure. Most compositions were cooled more slowly, but those like this one then tend to crystallise. 1 more of this film's cells was dropped for beginning to crystallise. r²SCAN relaxed the cells to zero pressure, though a cube keeps a shear stress of about 1 GPa, and aged them: it put a vacancy (neutral, and +2) or a proton at each O, or a hydride beside each metal atom, relaxed, undid that and relaxed again, and kept any form that was over 0.04 eV lower with no O–O or metal–metal bond. A wider search can still find lower ones. A sputtered or ALD film isn't made so, and its structure may differ.", "known_errors": "At 30 sites of ten such defects in three compositions, r²SCAN's search was repeated with up to twice the starts and other random shakes. Of their 55 forms, 51 kept their energy within 0.05 eV. The other four differed by 0.3 to 0.5 eV (20 to 35% of r²SCAN's mean gap), two each way, so a search can miss a lower form. In cells four times as large, relaxed again in r²SCAN at the lower cutoff and with no new search, 55 formation energies moved by 0.13 eV, and 39 levels by 0.12 (root mean squares; both about 9% of that gap). Those of charged added O, of two holes and of two trapped electrons moved by up to 0.5. At the same structures, 16 r²SCAN levels differed in VASP by 0.04 eV, and 47 formation energies by 0.08 (root mean squares; 3 and 6% of that gap). From each method's conduction edge, 27 two-electron levels of added O, and of N, F or Cl in an O's place, lay on average 0.60 eV higher in r²SCAN than in the RPA with G₀W₀'s edge, and 0.42 higher in HSE06 (20 and 14% of G₀W₀'s gap). DD-PBE0's and HISS's differed from the RPA's by 2 and 4% of it (root mean squares).", "lab_check": "No energy or level of this defect in an amorphous film was compared with a measurement, so those and their trends with composition are unchecked. We found no sound measured energy of a peroxide of In, Ga or Zn. In crystals, the enthalpies of making Li₂O₂, SrO₂ and BaO₂ from their metals' oxides and O₂ were compared with measured ones, at 298 K and with r²SCAN's harmonic modes. HSE06's were too high by 0.29 eV for each added O (a root mean square; 49% of their size), which misses our bar of 0.2 eV, DD-PBE0's by 49%, HISS's by 41% and r²SCAN's by 27%. HSE06's changes between metals were off by 17% of the measured changes, within our bar of 50%. HSE06's gap of amorphous InGaZnO₄ is 21% under measured ones, and DD-PBE0's and HISS's are 8 to 9% over.", "cell": {"atoms": "In60 Zn12 O102", "side_Å": 13.24, "film's_density_g/cm³": 6.63}, "site": "cell 5, site 156, an O that was chosen beside its cell's widest void", "cell's_gap_eV": {"r²SCAN": 0.74, "HSE06": 1.79, "DD-PBE0": 2.41, "HISS": 2.68, "HSE06, relaxed": 1.85}, "calculated_static_permittivity_in_the_correction": 15.4, "charges": [{"charge": "0", "starting_structures": "28, of which 8 shared their charge with a band, or had another spin on the molecule", "it_is": "a triplet O₂ molecule", "bonds": ["O–O at 1.210 Å"], "its_anions": [{"atom": "O", "its_metals_(and_how_many_O_each_has)": "none", "Bader_charge_e": -0.02, "spin": 0.96}, {"atom": "O", "its_metals_(and_how_many_O_each_has)": "none", "Bader_charge_e": -0.12, "spin": 0.83}], "from_the_chosen_site_Å": 2.27, "film's_change": {"furthest_move": "In by 0.80 Å", "move_over_0.5_Å": "1 In", "bonds_broken": "2 In–O", "bonds_made": "3 In–O"}, "its_own_atoms'_wavenumbers_cm⁻¹": [1524, 216, 186, 184, 168, 102], "to_add_for_a_free_energy_eV": {"against": "0.2 bar of O₂", "100 °C": 0.65, "250 °C": 0.88}}, {"charge": "−1", "starting_structures": "14, of which 1 shared their charge with a band, or had another spin on the molecule", "it_is": "a superoxide ion", "bonds": ["O–O at 1.340 Å"], "its_anions": [{"atom": "O", "its_metals_(and_how_many_O_each_has)": "In at 2.52 Å (5 O)", "Bader_charge_e": -0.32, "spin": 0.54}, {"atom": "O", "its_metals_(and_how_many_O_each_has)": "In at 2.33 Å (5 O), In at 2.34 Å (5 O), In at 2.51 Å (5 O)", "Bader_charge_e": -0.55, "spin": 0.29}], "from_the_chosen_site_Å": 2.93, "film's_change": {"furthest_move": "O by 1.76 Å", "move_over_0.5_Å": "3 O", "bonds_broken": "3 In–O", "bonds_made": "2 In–O and 1 Zn–O"}, "atoms_within_3.5_Å_xyz": "O -0.65 -0.11 0.10; O 0.65 0.11 -0.10; In 1.50 -1.85 -1.05; O -0.25 2.66 0.32; In 2.18 0.12 1.65; O -0.37 -1.59 -2.22; In 1.45 2.33 -0.97; In -2.38 1.72 -0.01; In -0.73 0.27 -3.02; O -2.44 0.76 1.80; In -1.62 -2.54 -0.88; O 0.99 -1.45 2.64; O 0.32 -3.18 -0.01; O 0.71 1.17 2.91; O 0.11 1.99 -2.54; O 2.36 -0.40 -2.22; O -2.56 0.83 -1.93; O 2.53 2.14 1.02; O 3.19 -1.35 0.41", "its_own_atoms'_wavenumbers_cm⁻¹": [1076, 358, 313, 252, 192, 172], "of_which_the_images'_correction_in_r²SCAN_eV": 0.04, "to_add_for_a_free_energy_eV": {"against": "0.2 bar of O₂", "100 °C": 0.7}}, {"charge": "−2", "starting_structures": "40", "it_is": "a peroxide ion", "bonds": ["O–O at 1.479 Å"], "its_anions": [{"atom": "O", "its_metals_(and_how_many_O_each_has)": "In at 2.30 Å (5 O), In at 2.34 Å (4 O)", "Bader_charge_e": -0.67}, {"atom": "O", "its_metals_(and_how_many_O_each_has)": "In at 2.21 Å (5 O), In at 2.23 Å (5 O), In at 2.52 Å (5 O)", "Bader_charge_e": -0.75}], "from_the_chosen_site_Å": 2.88, "film's_change": {"furthest_move": "O by 1.83 Å", "move_over_0.5_Å": "6 O and 2 In", "bonds_broken": "7 In–O", "bonds_made": "4 In–O and 1 Zn–O"}, "atoms_within_3.5_Å_xyz": "O -0.70 -0.11 0.21; O 0.70 0.11 -0.21; In 1.56 -1.69 -1.19; In 2.10 0.22 1.50; In -1.34 -2.26 -0.32; In -2.13 1.71 -0.09; O -0.16 2.72 0.21; O -0.47 -1.60 -2.19; In 1.49 2.33 -1.09; O 1.01 -1.38 2.59; In -0.65 0.28 -3.06; O 0.62 -3.11 -0.06; O 0.71 1.27 2.83; O 0.12 2.05 -2.64; O -2.68 1.00 1.74; O -2.51 0.93 -2.04; O 2.36 -0.26 -2.42; O 3.26 -1.20 0.25", "its_own_atoms'_wavenumbers_cm⁻¹": [863, 446, 372, 340, 261, 219], "highest_filled_Kohn–Sham_level,_where_it's_over_the_valence_edge_and_lies_at_the_defect,_from_the_conduction_edge_eV": {"HSE06, relaxed": -1.4}, "of_which_the_images'_correction_in_r²SCAN_eV": 0.27, "to_add_for_a_free_energy_eV": {"against": "0.2 bar of O₂"}}], "between_the_charges'_forms_in_r²SCAN_Å": {"0 and −1": 0.7, "0 and −2": 0.7, "−1 and −2": 0.2}, "note_on_the_runs": "A run of rough relaxations has up to four, with the time of all and the steps of the longest.", "run_times": ["rough r²SCAN relaxations of a search, in our DFT code, 8 runs (174 to 176 atoms): 108 to 2,327 s each on 8 vCPUs (AMD EPYC, Intel Xeon).", "rough r²SCAN relaxations of a search, in our DFT code, 30 runs (174 to 176 atoms): 111 to 2,364 s each on 4 vCPUs (AMD EPYC, Intel Xeon).", "relaxations with a learned potential, and not DFT, 2 runs (176 atoms): 8 to 9 s each on one shared H100.", "r²SCAN relaxation and single point, in our DFT code (176 atoms): 861 s on 16 vCPUs (Intel Xeon).", "single points in HSE06, DD-PBE0, HISS, with the search for lower states, in our DFT code, 2 runs (176 atoms): 146 to 183 s each on one H100.", "HSE06 relaxation and single point, in our DFT code, 2 runs (176 atoms): 70 to 89 s each on one H100.", "r²SCAN force constants by finite differences, in our DFT code, 4 runs (174 to 176 atoms): 284 to 2,260 s each on 8 vCPUs (AMD EPYC, Intel Xeon).", "r²SCAN relaxation and single point, in our DFT code, 4 runs (174 to 176 atoms): 215 to 1,820 s each on 8 vCPUs (AMD EPYC, Intel Xeon).", "single points in HSE06, DD-PBE0, HISS, with the search for lower states, in our DFT code (176 atoms): 2,364 s on 16 vCPUs (Intel Xeon).", "HSE06 relaxation and single point, in our DFT code (176 atoms): 1,405 s on 16 vCPUs (Intel Xeon).", "the molecule O₂ in each method, in our DFT code (2 atoms): 76 s on one H200.", "single points in HSE06, DD-PBE0, HISS, with the search for lower states, in our DFT code (174 atoms): 54 s on one H200.", "HSE06 relaxation and single point, in our DFT code (174 atoms): 20 s on one H200.", "single points in r²SCAN, HSE06, DD-PBE0, HISS, with the search for lower states, in our DFT code (174 atoms): 153 s on one H200.", "single points in HSE06, with the search for lower states, in our DFT code (174 atoms): 43 s on one H200."]}